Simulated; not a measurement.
{"formula": "HgRuF5", "space_group": "C2/c", "property": "effective masses", "method": {"name": "r²SCAN+rVV10 without spin–orbit coupling or phonons, as the bare bands' conductivity masses, averaged over each edge's carriers at 300 K", "program": "The DFT code and BoltzTraP2 26.3.1", "known_error": "We have no test on magnets or on bands as narrow as its holes', whose masses depend strongly on the functional, and whose real carriers often hop as small polarons."}, "notes": ["A carrier's mass is the harmonic mean over directions.", "The distance to the next band is the least at one k-point, among the states within 0.1 eV of the edge.", "Spin–orbit coupling on its heavy atoms can change the masses markedly.", "The moments are held in their order, which a real crystal may have lost at 300 K. Another order, even of nearly the same energy, can halve or double a heavy mass.", "Values are capped at 50 mₑ. A heavier mass is only rough, and the interpolation's noise can make it far too light.", "The remaining notes are on the crystal's structure and ground state.", "Without a U, the gap in r²SCAN+rVV10 of a compound with moments on an open d shell can be several times too narrow.", "The magnetic orders were compared without spin–orbit coupling, which is strong on Ru, and can change which is lowest.", "r²SCAN+rVV10 can choose the wrong magnetic order, or give one to a crystal that really has none."], "caution": "Some of these results are doubtful; see the notes after them.", "structure": {"cell": {"a": 6.251, "b": 8.426, "c": 7.211, "beta": 100.96}, "sites": [["Hg", "4e", 0, 0.4023, 0.25], ["Ru", "4a", 0, 0, 0], ["F", "4e", 0, 0.1045, 0.25], ["F", "8f", 0.155, 0.1803, 0.6353], ["F", "8f", 0.1971, 0.4232, 0.9806]], "relaxed_in": "r²SCAN+rVV10", "starting_structure": "a calculated one from the Alexandria database"}, "values": {"electron_mass_mₑ": 1.7, "electron_masses_by_direction_mₑ": {"at 17° from a": 1.3, "along b": 1.7, "at 17° from the normal to the ab plane": 2.4}, "electron_density_of_states_mass_mₑ": 1.8, "effective_density_of_conduction_states_at_300_K_per_cm3": 5.9e+19, "distance_to_the_next_conduction_band_of_its_spin_eV": 0.25, "hole_mass_mₑ": 5.4, "hole_masses_by_direction_mₑ": {"at 21° from the normal to the bc plane": 1.9, "at 16° from [10−1]": 40, "along b": "over 50"}, "hole_density_of_states_mass_mₑ": 11, "effective_density_of_valence_states_at_300_K_per_cm3": 9.3e+20, "distance_to_the_next_valence_band_of_its_spin_eV": 0.01}, "ground_state": {"method": "r²SCAN+rVV10", "program": "dft", "energy_above_hull_meV_per_atom": 52, "magnetic_order": "antiferromagnetic", "kind_of_order_is_decided_in_this_method": false}, "notes_on_the_results": {"notes": ["Holes: 1.94 mₑ at 21° from the normal to the bc plane, 40.2 at 16° from [10−1] and 100 along b, with a harmonic mean of 5.45. Their density-of-states mass, with all bands and valleys, is 11.1 mₑ. At the edge's own wavevector, the next band of its spin lies 0.29 eV lower. Among the states within 0.1 eV of the edge, that vertical distance falls to about 0.01 eV.", "The gap of these bands, 0.38 eV, is well under HSE06's, 1.70, so their edges may be other states than the real ones, or have other shapes.", "The magnetic cell is twice as large as the crystal's primitive cell. That folds the bands, so the next band can be the same one, brought from another wavevector.", "The remaining notes are on the crystal's structure and ground state.", "The crystal's strongest bonds, judged by their lengths, formed layers before its relaxation, and now form a three-dimensional network.", "The magnetic order is undecided, since the lowest states are too close to rank with confidence.", "The gap depends on the order: in r²SCAN+rVV10 and on the same k-points, another state, with a net moment of 1.0 μB per formula unit, has a gap that is 0.25 eV narrower.", "The ground state's band edges weren't searched for again with spin–orbit coupling, so its gap with that may be too wide."]}, "run_times": {"this_property": ["r²SCAN+rVV10 single point with band energies, 5 runs (28 atoms, 120 k-points, spin-polarised): from 48 s (bands at 74 k-points) to 3.5 min (bands at 320 k-points) on 16 vCPUs (Intel Xeon), summing to 12 min.", "BoltzTraP2, band interpolation and Boltzmann transport (28 atoms, 12 bands, 601 irreducible k-points): 12 s on 4 vCPUs (AMD EPYC).", "Together these used 3.3 vCPU-hours."]}}